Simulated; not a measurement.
{"formula": "La2RhPd3Ga4", "space_group": "P-4m2", "property": "optical response and colour of a metal", "method": {"name": "r²SCAN", "program": "dft", "known_error": "In our tests on 21 metals, its reflectance near 633 nm missed the measured one by 4 percentage points in the median, but by 19 to 28 in copper, TiN and AuAl₂, and in an earlier test by 38 in VN."}, "notes": ["The spectrum is that of independent particles, without local fields or spin–orbit coupling. The free electrons' damping isn't calculated, but taken as 0.1 eV. The transitions between bands are smeared by 0.1 eV, and their lifetimes, which would smooth peaks and dips, are left out.", "A reflectance is a flat surface's at normal incidence, and the colour is that of its mirror reflection in daylight. They and ε are means over polarisations. The film is free-standing and has that mean ε, and the sunlight is AM1.5G. The sphere is far smaller than the wavelength, and a value for a range is a mean over photon energy.", "r²SCAN misplaces the f levels of La, so the transitions from or to them are unreliable.", "The lowest plasmon is taken as the first energy at which ε₁ rises through zero with an ε₂ under 2, or under 5 if that zero is sharp. The strongest peak of energy loss can lie far higher. Over 8 eV ε₁ often grazes zero, so the plasmon can be many eV wide, and another zero could have counted. Its energy hasn't been tested against measurement."], "values": {"unscreened_plasma_energy_of_free_electrons_eV": 4.18, "least_unscreened_plasma_energy_over_polarisations_eV": 2.89, "polarisation_of_plasmon_and_onset": "across c", "lowest_plasmon_eV": 12.88, "interband_onset_eV": null, "reflectance_percent": {"450 nm": 47, "550 nm": 57, "633 nm": 59, "650 nm": 60}, "permittivity_at_633_nm": {"ε1": -5.6, "ε2": 17}, "interband_ε2": {"0.5 eV": 83, "0.75 eV": 56, "1 eV": 44, "1.25 eV": 27, "1.5 eV": 19, "2 eV": 17, "3 eV": 8.1, "5 eV": 6.3}, "plasmonic_quality_−ε1/ε2_at_633_nm": 0.33, "colour_CIELAB": {"L*": 80, "a*": -2, "b*": 10, "C*": 10}, "sunlight_absorbed_by_an_opaque_piece_percent": 36, "daylight_through_a_10_nm_film_percent": 32, "width_of_hyperbolic_range_eV": 0.0, "absorption_of_a_small_sphere_in_water_um2_per_um3": {"400 to 700 nm": 24, "700 to 1350 nm": 5.2}, "mean_interband_ε2_from_800_to_2500_nm": 43}, "structure": {"cell": {"a": 4.336, "c": 10.274}, "sites": [["La", "2g", 0, 0.5, 0.2495], ["Rh", "1a", 0, 0, 0], ["Pd", "1b", 0.5, 0.5, 0], ["Pd", "2g", 0, 0.5, 0.631], ["Ga", "1c", 0.5, 0.5, 0.5], ["Ga", "1d", 0, 0, 0.5], ["Ga", "2g", 0, 0.5, 0.8764]], "relaxed_in": "r²SCAN", "starting_structure": "a calculated one from the Alexandria database"}, "ground_state": {"method": "r²SCAN", "program": "dft", "energy_above_hull_meV_per_atom": 9, "magnetic_order": "none"}, "notes_on_the_results": {"notes": ["The free electrons' plasma energy is 4.18 eV (4.7 across c and 2.9 along c). The plasmon is given for light polarised across c, where the crystal conducts best. That polarisation's ε₁ first rises through zero at 3.88 eV, but with an ε₂ of 6.9 that is too damped to count as a plasmon. The lowest zero that is sharp, or has little loss, is the plasmon at 12.88 eV.", "For light polarised across c, the ε₂ of the transitions between bands is already over 1 at 0.3 eV, the lowest energy that is looked at, so no onset is given. A clear window, in which it stays under 1 just above the plasmon, is looked for only where the plasmon lies under 5 eV.", "The absorption of a small sphere of it in water has no strong, clear peak between 0.5 and 5 eV, but rises to 77 μm² per μm³ by 5 eV. The sphere's plasmon needs ε₁ near −3.5 and a small ε₂.", "From 6.47 eV to 7.33 eV, ε₁ is negative for one polarisation and positive for another, and that is the widest of several such stretches. But to count as hyperbolic it has to be larger in size than ε₂ in both, and no such range is 0.05 eV wide. Within that stretch it comes nearest at 6.98 eV, where ε is 0.50 + 4.9i across c and −0.52 + 4.9i along c."]}, "run_times": {"this_property": ["r²SCAN single point with independent-particle optics (10 atoms, 294 k-points, 147-point k-mesh for the optics, 177 bands, k·p interpolation between the k-points): 2.1 min on 4 vCPUs (AMD EPYC)."]}}